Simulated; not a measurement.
{"formula": "K3Ag3As2", "space_group": "R-3m", "property": "point defect", "of": {"defect": "Ag vacancy"}, "method": {"name": "r²SCAN+rVV10 supercell at one k-point, searched from several starting structures in PBEsol, corrected for its size, and set against HSE06's band edges", "program": "VASP 6.6.1, with our DFT code for the band edges and the permittivity, and pydefect 0.10.1 for the correction", "known_error": "This sort of defect wasn't checked systematically, but donors' levels deeper than 0.1 eV were 0.4 eV from measured ones on average, and anion vacancies' 0.6 eV, and localised holes were up to 0.8 eV too deep; formation energies were 0.5 eV off for Schottky and Frenkel pairs, nearly all in halides, and a like calculation of neutral oxygen vacancies was 0.8 eV off."}, "notes": ["Charges from +3 to −1 were calculated, in a supercell of 48 atoms whose images lie 11.5 Å apart. There, at one mean-value k-point, away from Γ, VASP relaxed 14 defect structures with PBEsol, and then, with r²SCAN+rVV10, the best at each charge that the defect held. A relaxation stops, often at its first step in the second functional, once it is predicted to gain under 4 meV more in the first or 8 meV in the second, and that gain is counted. One that runs out of steps may have up to 50 meV left. The size correction (after Kumagai and Oba) uses a static permittivity of 11.6 to 11.9 by axis.", "The remaining notes are on the crystal's structure and ground state.", "The gap in r²SCAN+rVV10 is typically 20 to 30% too narrow, by our tests."], "caution": "Some of these results are doubtful; see the notes after them.", "structure": {"cell": {"a": 5.909, "c": 21.313}, "sites": [["K", "3a", 0, 0, 0], ["K", "6c", 0, 0, 0.4089], ["Ag", "9d", 0.5, 0, 0.5], ["As", "6c", 0, 0, 0.2557]], "relaxed_in": "r²SCAN+rVV10", "starting_structure": "a measured one from the Crystallography Open Database"}, "values": {"host_band_gap_eV": 1.64, "stable_charges": [1, 0, -1], "transition_levels": [{"charges": "+1/0", "above_valence_band_eV": null, "below_conduction_band_eV": null}, {"charges": "0/-1", "above_valence_band_eV": 0.77, "below_conduction_band_eV": 0.87}], "formation_energy_with_fermi_level_at_valence_band_top_eV": {"+2": 0.95, "+1": 0.68, "0": 1.16, "-1": 1.94}, "formation_energy_with_fermi_level_in_mid_gap_eV": 1.12, "growth_for_these_energies": {"favours_the_defect": "most", "chemical_potentials_from_elements_at_0_K_eV": {"Ag": -0.12}, "in_equilibrium_with": ["solid KAs from the Materials Project", "solid K₂AgAs from the Materials Project"]}, "opposite_growth": {"chemical_potentials_from_elements_at_0_K_eV": {"Ag": 0.0}, "in_equilibrium_with": ["elemental Ag"], "adds_to_formation_energy_eV": 0.12}, "unpaired_electrons": {"+1": 0, "0": 1, "-1": 0}}, "ground_state": {"method": "r²SCAN+rVV10", "program": "our DFT code", "energy_above_hull_meV_per_atom": 0, "magnetic_order": "none"}, "notes_on_the_results": {"notes": ["Aligned by the mean electrostatic potential, HSE06's valence-band top lies 0.26 eV below r²SCAN+rVV10's, and its conduction-band bottom 0.10 eV above r²SCAN+rVV10's, whose gap is 1.28 eV with the supercell's settings. Unless it is said below, a deep level stays put while those edges move, so its depth changes by that edge's shift.", "The level (+1/0) isn't settled, since if the localised hole comes out too deep, it comes out too near the valence band. The crossing (+1/−1) doesn't depend on that, and lies 0.63 eV above the valence-band top. At the level (0/−1) the hole is localised on a pair of As that were 5.37 Å apart, though it is at the point of spreading. Its energy is taken from the orbital that it empties, in the distorted cell with that orbital filled, since r²SCAN would spread it out, and moves with the valence-band top from r²SCAN to HSE06. In our tests holes that spread this far over their neighbours came out 0.2 to 0.3 eV too deep in a cell of the usual size.", "At a charge of −1, its 2 nearest As (at first 2.55 Å away) move about 0.15 Å outwards, and its 4 nearest Ag (at first 2.95 Å away) move by under 0.05 Å on average. At a charge of +1, one As atom nearby moves 1.2 Å towards the site, and then has 2 Ag at 2.52 Å, 1 As at 2.64 Å and 2 K at 3.27 Å, while one other As atom moves 1.2 Å towards the site. At a charge of 0 the defect has the localised hole. It is shared by two As, which close from 5.37 to 5.00 Å and hold 27% of its orbital each.", "The following capture's numbers are only for information, and aren't settled, since the carrier is loosely trapped, and in GaN such a one's emission came out 0.8 eV too low. At a charge of 0 the defect can capture an electron from the conduction-band bottom, which frees 0.87 eV. The atoms then move, by 2.9 amu^½ Å in mass-weighted distance, and give 0.14 eV to phonons, so the emission peaks at 0.73 eV. Of that relaxation, 0.07 eV is the correction for the cell's size, mostly for the ions' polarisation beyond it. The motion and its forces are only those within the cell. They relax too little within the cell for the phonons' energy to be told from noise, but by a classical estimate the band is 0.20 eV wide at half its height at 300 K. As it came, that energy is 13 meV, for a Huang–Rhys factor of 10.3, which is only for information. The two states' parabolas cross 0.97 eV up, which is the classical barrier to capture without light. Any error in HSE06's gap passes into these energies.", "These numbers aren't settled, and are only for information. With the Fermi level at the valence-band top, the formation energy came out at 2.10 eV at a charge of +3. Counted from the valence-band top, the runs put the level (+1/0) at 0.49 eV.", "The charge 0 is stable by only 0.14 eV, which is within this method's error, so it may not be stable at all. Only the nearest neighbours are listed, so longer bonds may be left out."]}, "run_times": {"this_property": ["Our DFT code, r²SCAN single point, 2 runs (8 atoms): 6 s (50 k-points) and 6 s (196 k-points) on 4 vCPUs (AMD EPYC).", "Our DFT code, r²SCAN single point with band energies, 2 runs (8 atoms, 50 k-points): 4 s (bands at 12 k-points) and 7 s (bands at 48 k-points) on 4 vCPUs (AMD EPYC).", "Our DFT code, HSE06 single point with band energies (8 atoms, 108 k-points, bands at 2 k-points): 78 s on 16 vCPUs (AMD EPYC).", "Our DFT code, r²SCAN single point with band energies (8 atoms, 108 k-points, bands at 4 k-points): 8 s on 4 vCPUs (AMD EPYC).", "Our DFT code, r²SCAN DFPT Γ-point phonons, permittivity and Born charges with their ground state (8 atoms, 128 k-points, further k-points of its own for the field's response): 62 s on 16 vCPUs (AMD EPYC).", "pydefect, finite-size charge corrections, 19 runs: 2 to 4 s each on 4 vCPUs, summing to 49 s.", "Its runs, timed or not, include those on the perfect crystal, and any on an element, but not those behind its hull of competing phases."]}}